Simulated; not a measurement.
{"material": "amorphous SiO₂/largely crystalline HfO₂ with an oxide layer of 50% Ga and 50% Ta", "family": "dipole layers between amorphous silica and largely crystalline hafnia", "design": {"dopant": "Ta", "codopant": "Ga", "share": 50}, "added_cations_1e14_per_cm2": {"Ga": 3.63, "Ta": 3.63}, "method": "Learned potentials made this structure. NEP89 quenched the two films, and PET-MAD relaxed them, and then, with every mass set to 25 u, melted the middle of the stack at 5000 K, held it at 3200 K for 4.5 ps, cooled it to 1400 K in 9 ps and then to 100 K, and relaxed it. r²SCAN at 500 eV (PAW, Γ point, dipole correction) then relaxed it for up to 12 steps, towards 0.12 eV/Å. Atoms tagged 0 stayed where the potentials put them, and those tagged 2 moved as one body. The undoped stacks' and crystalline oxides' values were calculated beforehand in the DFT code, with the same PAW files. A threshold shift is the vacuum step of a blank, which is the same stack with a layer of HfO₂, less this stack's.", "check_against_measurements": "This method missed its check: for six elements, differences between mean shifts were 0.32 V off, where 0.25 was allowed and predicting no change gives 0.44. That supports a large change's direction, and not its size. The other quantities are unchecked. No measured shift was compared for Ga.", "limits": "There is no silicon channel, gate metal or fixed charge, and the layer was put at the interface by hand. The potentials have no explicit long-range electrostatics. PET-MAD's energies favour large dipoles more than r²SCAN's do, so it probably exaggerates differences between layers. The slab's free faces can set its gap. The melt's height is fixed by an assumed volume for each oxide, which the added thickness mostly repeats.", "note": "This is one small glass. Its step scatters from glass to glass by 0.6 to 1.2 V, depending on the layer, so only the mean of many is a prediction. A state's shares are as the DFT code divides it among the atoms, and another division would give other shares.", "zero_of_the_shifts": "The blank only adds HfO₂ to HfO₂, which should shift nothing, yet its vacuum step lies 0.26 ± 0.05 V from that of the stack with no layer, for an unknown cause. So the zero of these shifts is unsure by about that much, and those from the blank were mostly more negative than the measured ones.", "threshold_shift_of_all_cells_V": {"mean": 0.022, "standard_error": 0.058, "cells": 127, "mean_from_the_stack_with_no_layer": 0.29}, "r2SCAN": {"vacuum_step_hafnia_less_silica_eV": -1.466, "slab_gap_eV": 3.631, "highest_filled_state_shares": {"Si": 0.01, "O": 0.94, "Hf": 0.0, "Ga": 0.04, "Ta": 0.0}, "lowest_empty_state_shares": {"Si": 0.0, "O": 0.36, "Hf": 0.13, "Ga": 0.03, "Ta": 0.48}, "threshold_shift_V": 0.219, "largest_force_left_eV_per_angstrom": 0.348, "dopants": {"Ga": {"effective_coordination_number": 3.96, "oxygen_bond_angstrom": 1.865, "share_of_its_oxygens_on_Si": 0.43, "share_of_its_oxygens_on_Hf": 0.57}, "Ta": {"effective_coordination_number": 4.8, "oxygen_bond_angstrom": 1.915, "share_of_its_oxygens_on_Si": 0.25, "share_of_its_oxygens_on_Hf": 0.75}}, "Si_O_Si_bridges": 41, "oxygens_on_one_Si": 14, "O_O_bonds": 0}, "structure_from_the_learned_potentials": {"cell_angstrom": [10.5, 10.5, 29.0], "elements": "Si O O O O O O Si O Si O O Si O Si Si O O O O O O O Si O Si Si Si O Si O O Si O Si O O O Si Si O O O O O O Si Si O O O O O O Si Si O O O O O Si Si O O O O Si O Si O Si Hf O O Hf O O Hf Hf Hf O O Hf O O Hf O O O O O O Hf Hf O O Hf O O O O O O O O Hf O O Hf O O Hf Hf O O Hf O O O O O O Hf O Hf O O O Hf O O O Hf Hf Hf Hf O O O O O Hf Hf Ga O Ta O O O Ta O O Ta O Ta O O Ga Ga O O O O Ga O O O", "tags": "111010101010111010011001010101100011111010010110000111001101001101000001211112221112221121212212111211121112221221221211222121111212212121212222111111111111111111111111", "positions_angstrom": [[8.218, 4.365, 11.627], [1.262, 10.434, 11.36], [9.188, 6.609, 13.528], [4.388, 4.452, 6.057], [8.452, 0.616, 13.447], [7.135, 4.186, 5.99], [0.437, 2.28, 12.097], [8.097, 5.47, 6.366], [8.435, 3.043, 12.527], [2.338, 1.19, 5.801], [6.086, 1.493, 9.793], [5.652, 2.505, 7.434], [6.15, 8.051, 9.459], [7.019, 6.698, 9.828], [10.377, 6.018, 12.599], [0.326, 8.301, 8.426], [8.572, 8.983, 11.871], [5.387, 7.601, 8.035], [7.51, 8.94, 6.968], [6.168, 1.856, 13.112], [7.638, 8.69, 14.284], [2.685, 3.723, 7.769], [7.8, 0.941, 7.559], [1.113, 3.22, 13.219], [9.202, 10.196, 5.413], [7.693, 2.016, 13.529], [0.176, 9.542, 5.744], [8.76, 9.547, 13.402], [9.549, 5.746, 5.665], [4.727, 2.116, 10.523], [10.176, 9.265, 14.043], [5.148, 8.707, 5.773], [6.307, 1.23, 8.206], [0.181, 9.492, 7.358], [0.427, 1.188, 10.822], [7.131, 5.205, 12.498], [9.583, 8.447, 9.471], [4.967, 8.548, 10.45], [7.305, 5.267, 9.068], [5.132, 10.328, 6.029], [9.565, 5.278, 11.395], [1.743, 5.409, 5.829], [5.978, 4.854, 8.271], [0.654, 4.78, 13.304], [0.517, 6.892, 7.636], [3.582, 2.059, 9.4], [4.801, 8.653, 12.049], [0.481, 6.482, 6.062], [0.49, 7.967, 5.276], [2.345, 2.781, 5.344], [3.814, 0.568, 5.484], [7.218, 9.318, 9.654], [1.622, 8.345, 9.414], [0.728, 5.671, 18.016], [2.765, 4.144, 6.199], [6.256, 7.944, 6.704], [7.686, 4.12, 10.14], [3.458, 5.785, 12.152], [8.501, 5.274, 7.941], [5.026, 3.542, 11.198], [6.557, 0.323, 5.366], [7.849, 10.387, 6.297], [4.86, 0.901, 13.137], [9.428, 0.515, 10.398], [1.267, 0.123, 5.172], [1.01, 2.095, 9.572], [5.297, 0.058, 7.655], [2.272, 2.344, 8.515], [1.971, 1.234, 7.385], [5.749, 4.013, 6.88], [7.004, 6.656, 6.086], [8.709, 9.522, 10.31], [9.933, 2.171, 23.393], [4.135, 2.096, 19.279], [6.941, 3.824, 20.049], [10.373, 5.631, 19.881], [2.046, 9.056, 15.271], [3.535, 3.92, 23.82], [2.092, 7.418, 22.298], [4.683, 5.668, 23.386], [2.765, 5.538, 18.791], [5.216, 8.903, 15.947], [3.654, 10.138, 17.755], [9.931, 5.67, 23.402], [5.933, 5.669, 21.801], [5.975, 0.418, 23.767], [9.921, 2.028, 19.931], [1.859, 4.377, 20.091], [8.783, 7.421, 23.828], [3.494, 7.079, 17.463], [8.786, 0.427, 23.828], [7.8, 9.386, 17.741], [8.784, 3.919, 23.823], [4.682, 9.166, 23.392], [0.923, 8.928, 19.645], [0.682, 9.164, 21.816], [2.369, 1.83, 16.771], [0.255, 2.325, 16.742], [6.604, 6.382, 15.109], [0.726, 3.922, 23.766], [2.113, 0.161, 20.077], [4.643, 4.288, 14.568], [1.283, 8.964, 17.708], [3.21, 9.167, 22.004], [7.171, 7.494, 20.173], [9.868, 10.415, 19.764], [4.774, 5.676, 16.228], [8.462, 2.171, 22.004], [0.726, 0.42, 23.766], [7.348, 7.42, 22.294], [9.645, 3.886, 20.364], [3.534, 7.418, 23.818], [9.934, 9.17, 23.403], [6.603, 5.776, 19.26], [8.461, 9.172, 22.017], [3.207, 5.669, 22.003], [0.156, 9.15, 15.984], [0.689, 2.169, 21.81], [4.668, 5.32, 19.12], [7.283, 0.522, 20.171], [0.681, 5.673, 21.814], [3.213, 2.167, 22.009], [5.976, 3.925, 23.766], [6.102, 2.093, 19.658], [3.535, 0.416, 23.822], [8.22, 9.185, 19.621], [9.308, 7.519, 16.344], [6.514, 1.903, 17.717], [0.993, 2.072, 18.696], [7.349, 0.421, 22.3], [1.959, 7.206, 20.055], [8.46, 5.672, 22.013], [5.974, 7.415, 23.762], [7.07, 8.209, 16.376], [7.346, 3.922, 22.294], [3.216, 2.91, 15.216], [4.682, 2.168, 23.399], [9.783, 7.757, 19.76], [5.936, 2.175, 21.816], [5.335, 9.864, 12.97], [0.725, 7.421, 23.776], [5.936, 9.164, 21.809], [2.097, 3.918, 22.294], [2.098, 0.417, 22.295], [9.616, 5.833, 17.062], [3.578, 6.932, 14.985], [7.657, 3.116, 16.852], [9.464, 4.088, 16.352], [3.316, 4.408, 16.828], [6.453, 4.49, 17.034], [2.796, 1.1, 18.552], [1.063, 2.765, 14.819], [4.136, 1.159, 11.713], [7.257, 6.819, 13.475], [7.688, 2.493, 15.088], [3.432, 8.667, 16.474], [1.016, 7.182, 12.347], [3.186, 8.52, 12.315], [2.809, 6.932, 13.323], [4.268, 4.304, 12.647], [5.701, 7.444, 12.629], [8.597, 5.61, 18.609], [6.193, 6.907, 17.554], [2.743, 3.219, 13.167], [1.664, 8.687, 11.173], [10.206, 0.547, 16.297], [9.044, 2.342, 18.085], [4.079, 1.26, 14.502]]}, "structure_after_r2SCAN": {"cell_angstrom": [10.5, 10.5, 29.0], "elements": "Si O O O O O O Si O Si O O Si O Si Si O O O O O O O Si O Si Si Si O Si O O Si O Si O O O Si Si O O O O O O Si Si O O O O O O Si Si O O O O O Si Si O O O O Si O Si O Si Hf O O Hf O O Hf Hf Hf O O Hf O O Hf O O O O O O Hf Hf O O Hf O O O O O O O O Hf O O Hf O O Hf Hf O O Hf O O O O O O Hf O Hf O O O Hf O O O Hf Hf Hf Hf O O O O O Hf Hf Ga O Ta O O O Ta O O Ta O Ta O O Ga Ga O O O O Ga O O O", "tags": "111010101010111010011001010101100011111010010110000111001101001101000001211112221112221121212212111211121112221221221211222121111212212121212222111111111111111111111111", "positions_angstrom": [[8.297, 4.208, 11.513], [1.283, 10.343, 11.328], [9.251, 6.467, 13.35], [4.388, 4.452, 6.057], [8.58, 0.451, 13.344], [7.135, 4.186, 5.99], [0.458, 2.176, 12.049], [8.097, 5.47, 6.366], [8.503, 2.892, 12.415], [2.338, 1.19, 5.801], [6.101, 1.48, 9.789], [5.652, 2.505, 7.434], [6.159, 7.992, 9.45], [7.041, 6.649, 9.827], [10.458, 5.863, 12.455], [0.326, 8.301, 8.426], [8.546, 8.832, 11.804], [5.387, 7.601, 8.035], [7.51, 8.94, 6.968], [6.265, 1.678, 12.9], [7.725, 8.518, 14.24], [2.685, 3.723, 7.769], [7.8, 0.941, 7.559], [1.157, 3.088, 13.165], [9.202, 10.196, 5.413], [7.77, 1.824, 13.368], [0.176, 9.542, 5.744], [8.819, 9.371, 13.32], [9.549, 5.746, 5.665], [4.724, 2.079, 10.495], [10.259, 9.033, 13.878], [5.148, 8.707, 5.773], [6.307, 1.23, 8.206], [0.181, 9.492, 7.358], [0.448, 1.092, 10.781], [7.202, 5.068, 12.353], [9.554, 8.377, 9.426], [4.947, 8.4, 10.43], [7.316, 5.225, 9.057], [5.132, 10.328, 6.029], [9.666, 5.074, 11.266], [1.743, 5.409, 5.829], [5.978, 4.854, 8.271], [0.67, 4.641, 13.278], [0.517, 6.892, 7.636], [3.589, 2.027, 9.368], [4.826, 8.484, 12.024], [0.481, 6.482, 6.062], [0.49, 7.967, 5.276], [2.345, 2.781, 5.344], [3.814, 0.568, 5.484], [7.191, 9.279, 9.645], [1.63, 8.359, 9.385], [0.884, 5.129, 17.806], [2.765, 4.144, 6.199], [6.256, 7.944, 6.704], [7.707, 4.007, 10.045], [3.366, 5.745, 12.331], [8.501, 5.274, 7.941], [4.982, 3.516, 11.158], [6.557, 0.323, 5.366], [7.849, 10.387, 6.297], [4.951, 0.746, 13.005], [9.44, 0.421, 10.377], [1.267, 0.123, 5.172], [1.013, 2.051, 9.559], [5.297, 0.058, 7.655], [2.272, 2.344, 8.515], [1.971, 1.234, 7.385], [5.749, 4.013, 6.88], [7.004, 6.656, 6.086], [8.697, 9.446, 10.275], [10.056, 1.606, 23.168], [4.272, 1.625, 19.134], [7.08, 3.27, 19.821], [10.508, 5.069, 19.665], [2.004, 8.083, 14.946], [3.658, 3.355, 23.594], [2.215, 6.854, 22.073], [4.806, 5.103, 23.161], [2.907, 5.024, 18.621], [5.242, 8.623, 15.97], [3.644, 9.786, 17.492], [10.054, 5.105, 23.176], [6.056, 5.104, 21.576], [6.098, -0.147, 23.542], [9.952, 1.467, 19.745], [2.002, 3.826, 19.876], [8.906, 6.856, 23.603], [3.649, 6.706, 17.468], [8.909, -0.138, 23.603], [8.046, 8.915, 17.558], [8.907, 3.354, 23.598], [4.804, 8.601, 23.166], [1.097, 8.41, 19.408], [0.805, 8.599, 21.591], [2.481, 1.57, 16.648], [0.38, 1.88, 16.593], [6.754, 6.106, 14.993], [0.849, 3.357, 23.541], [2.265, -0.375, 19.866], [4.786, 4.008, 14.48], [1.484, 8.437, 17.41], [3.333, 8.602, 21.779], [7.347, 6.95, 19.968], [10.045, 9.851, 19.564], [4.965, 5.301, 16.161], [8.585, 1.606, 21.779], [0.849, -0.145, 23.541], [7.471, 6.856, 22.069], [9.776, 3.342, 20.174], [3.657, 6.853, 23.593], [10.056, 8.605, 23.178], [6.75, 5.257, 19.044], [8.584, 8.608, 21.792], [3.33, 5.104, 21.778], [0.182, 8.625, 15.768], [0.812, 1.604, 21.585], [4.828, 4.792, 18.854], [7.468, -0.002, 19.944], [0.804, 5.108, 21.589], [3.336, 1.602, 21.784], [6.098, 3.36, 23.541], [6.234, 1.55, 19.432], [3.658, -0.148, 23.597], [8.404, 8.632, 19.432], [9.482, 7.024, 16.157], [6.618, 1.459, 17.49], [1.052, 1.537, 18.559], [7.472, -0.144, 22.075], [2.09, 6.678, 19.859], [8.583, 5.107, 21.788], [6.097, 6.85, 23.537], [7.05, 7.908, 16.233], [7.469, 3.357, 22.069], [3.292, 2.667, 15.089], [4.804, 1.604, 23.174], [9.964, 7.223, 19.494], [6.058, 1.61, 21.591], [5.446, 9.72, 12.848], [0.848, 6.856, 23.551], [6.058, 8.6, 21.584], [2.22, 3.353, 22.068], [2.221, -0.148, 22.07], [9.777, 5.358, 16.858], [3.939, 6.647, 14.983], [7.79, 2.722, 16.725], [9.584, 3.618, 16.196], [3.402, 4.101, 16.674], [6.611, 4.117, 16.95], [2.881, 0.707, 18.383], [1.141, 2.513, 14.718], [4.157, 1.056, 11.638], [7.333, 6.647, 13.359], [7.714, 2.243, 14.935], [3.428, 8.145, 16.369], [1.031, 7.052, 12.182], [3.219, 8.454, 12.336], [2.774, 6.964, 13.486], [4.267, 4.267, 12.628], [5.734, 7.28, 12.6], [8.746, 5.059, 18.397], [6.32, 6.534, 17.437], [2.785, 3.103, 13.09], [1.707, 8.594, 11.158], [10.453, 0.073, 16.154], [9.142, 1.83, 17.898], [4.194, 1.048, 14.391]]}, "run_times": ["melt and quench of 2 cells with the learned potential PET-MAD, 64 runs (168 atoms): 1,980 to 5,431 s each on 4 vCPUs (AMD EPYC, Intel Xeon).", "r²SCAN relaxation, 128 runs (168 atoms): 87 to 1,129 s each on 16 vCPUs (AMD EPYC, Intel Xeon).", "HSE06 single point, 4 runs (168 atoms): 411 to 964 s each on 16 vCPUs (AMD EPYC, Intel Xeon)."]}